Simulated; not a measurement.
{"formula": "BaGaAlTe4", "space_group": "P4/nbm", "property": "surface energy and band edges", "of": {"face": "(2 1 0)", "termination": "BaTe (out of BaGaAlTe2), with Te at 1.27 Å, GaAlTe (out of BaGaAlTe2) at 1.91 Å and Te at 2.56 Å beneath it as cut"}, "method": {"name": "r²SCAN+rVV10 on a slab, with HSE06 for the band edges that are marked so", "program": "dft", "known_error": "In our tests on ten faces, ionisation energies were on average 0.4 eV off in HSE06 and 0.8 in r²SCAN, and up to 1.1 and 1.7 too low (MgO), and seven faces' affinities 0.3 and 0.4 eV off on average, and up to 0.9 and 1.2; the surface energy is untested."}, "notes": ["The cut isn't flat, but goes round some atoms.", "The cut breaks 9.4 Ba–Te (3.59 Å) bonds per nm², for the two new faces together.", "The slab is bare and stoichiometric. A learned potential (PET-OMat) chose its cut and starting positions, from which r²SCAN+rVV10 relaxed it, with its middle held. A reconstruction may have been missed.", "The remaining notes are on the crystal's structure and ground state.", "The gap in r²SCAN+rVV10 is typically 20 to 30% too narrow, by our tests.", "With spin–orbit coupling a gap in r²SCAN+rVV10 is usually too narrow, so it needn't be nearer the real one than the gap without."], "values": {"surface_energy_J_per_m2": 0.45, "ionisation_energy_eV": 4.49, "electron_affinity_eV": 3.19, "ionisation_energy_hse06_eV": 4.66, "electron_affinity_hse06_eV": 2.99, "gap_at_face_eV": 1.3, "tensile_surface_stress_averaged_over_directions_N_per_m": 0.1, "outer_atoms_move_out_from_slab_middle_A": {"Ba": -0.57, "Te": 0.02}}, "structure": {"origin_choice": 2, "cell": {"a": 8.511, "c": 6.724}, "sites": [["Ba", "2a", 0.25, 0.25, 0], ["Ga", "2c", 0.75, 0.25, 0], ["Al", "2d", 0.75, 0.25, 0.5], ["Te", "8m", 0.0812, 0.9188, 0.2525]], "relaxed_in": "r²SCAN+rVV10", "starting_structure": "a calculated one, made by putting other elements into a structure from the Materials Project or the Crystallography Open Database and relaxing it with the learned potential PET-OMat", "slab": {"atoms": 70, "thickness_A": 19.0, "surface_cell": {"a": 6.72, "b": 19.03, "gamma": 90.0}}}, "ground_state": {"method": "r²SCAN+rVV10", "program": "dft", "energy_above_hull_meV_per_atom": 0, "magnetic_order": "none"}, "notes_on_the_results": {"notes": ["The values leave out spin–orbit coupling, which takes the crystal's gap from 1.30 to 1.05 eV, and can move both band edges."]}, "run_times": {"this_property": ["The learned potential PET-OMat, first guess at the structure, which DFT may not use (14 atoms): 11 s on 4 vCPUs (Intel Xeon).", "The learned potential PET-OMat, screening and relaxations of candidate slabs, 3 runs (at most 128 atoms): from 67 s (1 face) to 7.0 min (12 faces) on 16 vCPUs (AMD EPYC), summing to 9.6 min.", "r²SCAN+rVV10 relaxation in a fixed cell, 6 runs (cell with vacuum): from 17 s (42 atoms, 6 k-points, 4 steps) to 84 s (84 atoms, 4 k-points, 5 steps) on 16 vCPUs (AMD EPYC), summing to 4.7 min.", "r²SCAN+rVV10 single point, 7 runs (cell with vacuum): from 13 s (28 atoms, 9 k-points) to 73 s (84 atoms, 4 k-points) on 16 vCPUs (AMD EPYC), summing to 4.3 min.", "r²SCAN+rVV10 single point, 5 runs: from 12 s (14 atoms, 3×3×3 k-mesh) to 53 s (56 atoms, 1 k-point, cell with vacuum) on 4 vCPUs (AMD EPYC), summing to 2.4 min.", "r²SCAN+rVV10 single point with band energies, 3 runs (cell with vacuum): from 63 s (42 atoms, 9 k-points, bands at 20 k-points) to 2.9 min (70 atoms, 6 k-points, bands at 11 k-points) on 16 vCPUs (AMD EPYC), summing to 6.5 min.", "r²SCAN+rVV10 single point with band energies, 2 runs (14 atoms, bands at 1 k-point): 12 s (36 k-points) and 13 s (3×3×3 k-mesh) on 4 vCPUs (AMD EPYC).", "HSE06 single point with band energies (14 atoms, 36 k-points, bands at 1 k-point): 21 s on 16 vCPUs (AMD EPYC).", "HSE06 single point, 3 runs (cell with vacuum): from 45 s (56 atoms, 1 k-point) to 81 s (42 atoms, 2 k-points) on 16 vCPUs (AMD EPYC), summing to 3.0 min.", "Together these used 7.8 vCPU-hours.", "These runs were for 3 cuts of its faces together."]}}